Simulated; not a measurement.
{"formula": "PdCu2Ag", "space_group": "Cmmm", "property": "electric field gradients and quadrupole couplings", "method": {"name": "r²SCAN", "program": "our DFT code", "known_error": "In our tests on 74 crystals, 83 quadrupole couplings of various elements lay typically 10% from the measured ones, and within 25% four times in five, though small ones can be far off."}, "notes": ["The gradients are for atoms at rest. Vzz is the tensor's principal value of largest size. A coupling is the size of eQVzz/h, for the isotope's tabulated quadrupole moment Q (Stone, IAEA, INDC(NDS)-0833, 2021).", "The gradient at Pd is what is left of large parts that cancel. In our repeats of gradients over 0.3 × 10²¹ V/m² that passed our other checks, our DFT code's and VASP's sizes differed by over a quarter at 3 of 36 sites of Pd and 12 of 55 of Pt."], "caution": "Some of these results are doubtful; see the notes after them.", "values": {"sites": {"Pd": {"Vzz_1e21_V_per_m2": -3.18, "asymmetry": 0.76, "isotope": "105Pd", "quadrupole_coupling_size_MHz": 50.8, "highest_NQR_line_MHz": 14.0}, "Cu": {"Vzz_1e21_V_per_m2": -1.55, "asymmetry": 0.75, "Vzz_axis": "at 33° to its shortest bond (to Pd)", "isotope": "63Cu", "quadrupole_coupling_size_MHz": 8.22, "highest_NQR_line_MHz": 4.48}, "Ag": {"Vzz_1e21_V_per_m2": -3.53, "asymmetry": 0.4}}}, "structure": {"cell": {"a": 5.62, "b": 6.903, "c": 2.836}, "sites": [["Pd", "2a", 0, 0, 0], ["Cu", "4f", 0.25, 0.25, 0.5], ["Ag", "2b", 0.5, 0, 0]], "relaxed_in": "r²SCAN", "starting_structure": "a calculated one from the Alexandria database"}, "ground_state": {"method": "r²SCAN", "program": "our DFT code", "energy_above_hull_meV_per_atom": 61, "magnetic_order": "none"}, "notes_on_the_results": {"notes": ["By Löwdin's projections, Cu's d orbitals hold 9.82 electrons, and dxy + dx²−y² − (dxz + dyz)/2 − dz² is +0.02, with z along the axis of Vzz. These counts move charge from anions to cations, so they compare only between sites with like neighbours, and to about 0.03 electron. A positive imbalance makes Vzz more positive, but uneven p orbitals, which aren't counted, often outweigh it.", "At Pd and Ag, a coarser mesh of k-points may change the gradient by up to a quarter, or by 0.04 × 10²¹ V/m² where it is small."]}, "run_times": {"this_property": ["Our DFT code, r²SCAN single point with electric field gradients, 2 runs (4 atoms): 15 s (7,128 k-points) and 39 s (18,400 k-points) on 16 vCPUs (AMD EPYC).", "Our DFT code, r²SCAN single point (4 atoms, 3,744 k-points): 43 s on 4 vCPUs (AMD EPYC).", "Together these used 17 vCPU-minutes."]}}